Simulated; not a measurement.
{"formula": "Mn3RhN", "space_group": "Pm-3m", "property": "barrier to an atom's migration", "of": {"atom": "N", "mechanism": "vacancy", "path": "the easiest"}, "method": {"name": "r²SCAN in a supercell, on paths from nudged elastic bands in the learned potential PET-OMat", "program": "The DFT code, with UPET 0.3.1 and ASE 3.30 for the paths", "known_error": ""}, "notes": ["The barrier is the least energy, above the lowest form of one isolated vacancy, at which the hops that were found join into an endless path. The energy to make the vacancy, its binding to other defects, and zero-point motion are left out.", "The supercell has 80 atoms and repeats every 11.1 Å, with the crystal's lattice held. The vacancy is neutral, since the crystal is a metal.", "The potential's own figures and the size corrections come from structures that the learned potential PET-OMat relaxed and DFT didn't. The potential was trained on PBE.", "Each energy has its own size correction, for the strain between the defect and its periodic copies, which the potential finds in a cell of 320 atoms.", "PET-OMat takes no spins as input, and learned mostly from parallel ones.", "The search follows a limited number of forms and hops, and can miss a lower path.", "Fixed settings of the search for hops, unless a run says otherwise: BFGS relaxes the defect's forms to 0.015 eV/Å or for 150 steps, whichever comes first. Each hop is first relaxed halfway along, in up to 5 of the roomiest ways past the atoms in between. Only hops that may bear on a barrier, and a few more, get a band, by one of those ways. Another way gets one only if its middle lies below that band's top, so a lower way can be missed. A band starts with 5 to 9 images between its ends, and has springs of 1 eV/Å² and the improved tangent. FIRE moves it to 0.3 eV/Å or for 25 steps, and then, with its top image climbing and looser limits for the others, to 0.04 eV/Å or for 80 steps. A band that passes a resting place is split there. A top image that hasn't settled is then moved on its own, by BFGS. A hop is given up if its ends relax to other places, if over 0.12 eV/Å is left on its top image, or if an atom jumps over 2.2 Å between images. In a larger cell BFGS relaxes each form and saddle to 0.01 eV/Å or for 110 steps, with a saddle kept from moving along its unstable mode, or along its band if none is found. It counts as lost there if its fastest atom's distance to one of its 4 nearest neighbours changes by over 0.3 Å. Any band still running 120 minutes into the search is stopped, and so is any relaxation at 180 minutes.", "Fixed settings of the denser bands in PET-OMat: up to 12 hops that still have no saddle, and may decide the easiest path or the barrier that was asked for, get such bands from two starts, and keep the lower. Those have 7 to 35 images between their ends, whatever number the run has set, and springs of 5 eV/Å². FIRE moves them whole for up to 250 steps, and only then do their top images climb, by BFGS. They are given up 220 minutes into the search, and in this potential the search's other two limits on time are 180 minutes longer than usual.", "Fixed settings of DFT's correction of a hop: it takes up to 10 quasi-Newton steps, which start from the potential's force constants and move no atom over 0.2 Å. They end once the next is predicted to change the energy by under 0.02 eV, or 0.06 after the last that is allowed, and that change is added. A saddle whose first forces reach 0.15 eV/Å (rms) is also tested by a step off it, if any step is left.", "The remaining notes are on the crystal's structure and ground state.", "r²SCAN can give a metal moments that are too large, or that the real one lacks, and can choose the wrong order.", "r²SCAN's large moments on Mn made several metals' volumes over 5% too large in our tests."], "caution": "The crystal's structure or ground state is in some doubt; see the notes after the results.", "structure": {"cell": {"a": 3.927}, "sites": [["Mn", "3c", 0, 0.5, 0.5], ["Rh", "1a", 0, 0, 0], ["N", "1b", 0.5, 0.5, 0.5]], "relaxed_in": "r²SCAN", "starting_structure": "a measured one from the Crystallography Open Database"}, "values": {"barrier_eV": 2.26, "path_crosses_the_crystal": "in all three directions", "hops_calculated_in_DFT": [{"between": "two N sites", "length_Å": 3.93, "direction": "along ⟨100⟩", "saddle_above_the_lowest_form_eV": 2.26}, {"between": "two N sites", "length_Å": 5.55, "direction": "along ⟨110⟩", "saddle_above_the_lowest_form_eV": 2.39}], "neighbours_of_the_moving_atom": {"at_the_limiting_saddle": "3 Mn at 1.81 to 2.03 Å and 1 Rh at 1.96 Å", "nearest_other_atom_there": "Rh at 2.56 Å", "nearest_Mn_there_had_they_not_moved": "1.52 to 2.28 Å", "nearest_Mn_when_it_is_on_its_lattice_site": "6 at 1.96 Å"}, "size_correction_in_the_barrier_eV": -0.06, "by_the_learned_potential_alone": {"barrier_eV": 1.81, "energies_along_the_limiting_hop_without_size_correction_eV": [0.0, 0.96, 1.53, 1.87, 1.61, 1.03, 1.31, 1.68, 1.86, 1.37, 0.0], "limiting_hop_bows_by_Å": 1.8}}, "ground_state": {"method": "r²SCAN", "program": "dft", "energy_above_hull_meV_per_atom": 0, "magnetic_order": "antiferromagnetic"}, "notes_on_the_results": {"notes": ["In the potential, and before any correction for the cell's size, the limiting hop has a resting place on the way, 0.84 eV below the saddle.", "The supercell's net moment is 0.0 μB with the vacancy at rest, and 1.0 at the saddle. Each was started from one pattern of spins, and other states of the spins or orbitals, which weren't searched, could shift the barrier.", "On the potential's vacancy and saddle, r²SCAN found forces of 0.37 eV/Å (rms). Relaxing them in r²SCAN moved atoms by up to 0.22 Å. That took 2 steps for the vacancy and 6 steps for the saddle.", "In the supercell the potential has 1.87 eV for the saddle that limits its own easiest path, and on the same structures, with no atom moved, a second potential, MACE-MPA-0, has 1.71 eV.", "The remaining notes are on the crystal's structure and ground state.", "Learned potentials relaxed some other structures of this formula and put them higher, and DFT didn't calculate them, so one may still be lower.", "In its magnetic order, a distortion strains the crystal by up to 1.2% and shifts atoms by up to 0.06 Å, which is averaged out in the structure that is given."]}, "run_times": {"this_property": ["The learned potential PET-OMat, relaxations and nudged elastic bands for a vacancy's hops, then single points of the smaller cell in MACE-MPA-0 (79 atoms, at least 2 paths, minima and saddles relaxed again with 319 atoms): 13 min on 16 vCPUs (Intel Xeon).", "The learned potential PET-OMat, finite-difference Hessian to precondition DFT's steps, 3 runs (79 atoms): 51 to 73 s each on 4 vCPUs (AMD EPYC), summing to 3.2 min.", "r²SCAN single point, 16 runs (79 atoms, 4×4×4 k-mesh, spin-polarised): 2.3 to 6.2 min each on 16 vCPUs (AMD EPYC), summing to 80 min.", "Together these used 25 vCPU-hours."]}}